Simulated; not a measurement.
{"formula": "PtSi3As2", "space_group": "P1", "property": "point defect", "of": {"defect": "Ge on As's site", "site": ["As", "1a", 0.4394, 0.6853, 0.3144]}, "method": {"name": "r²SCAN supercell at one k-point, searched from several starting structures in PBEsol, corrected for its size, and set against HSE06's band edges", "program": "VASP 6.6.1, with our DFT code for the band edges and the permittivity, and pydefect 0.10.1 for the correction", "known_error": "Twenty-four acceptors' levels were 0.26 eV from measured ones on average, and mostly too deep; formation energies were 0.5 eV off for Schottky and Frenkel pairs, nearly all in halides, and a like calculation of neutral oxygen vacancies was 0.8 eV off."}, "notes": ["This method can miss carriers that trap themselves on low-spin Co in its oxides, so it may miss one on Pt here, and a shallow level may in truth be deep.", "Only the nearest neighbours are listed, so longer bonds may be left out."], "values": {"host_band_gap_eV": 0.76, "stable_charges": [0, -1], "transition_levels": [{"charges": "0/-1", "above_valence_band_eV": 0.01, "below_conduction_band_eV": 0.75, "kind": "shallow acceptor"}], "formation_energy_with_fermi_level_at_valence_band_top_eV": {"0": 0.86, "-1": 0.87}, "formation_energy_with_fermi_level_in_mid_gap_eV": 0.49, "growth_for_these_energies": {"favours_the_defect": "most", "chemical_potentials_from_elements_at_0_K_eV": {"Ge": 0.0, "As": -0.31}, "in_equilibrium_with": ["elemental Ge", "elemental Si", "solid PtSiAs (structure by analogy)"]}}, "structure": {"cell": {"a": 4.981, "b": 5.672, "c": 8.334, "alpha": 91.86, "beta": 93.25, "gamma": 108.06}, "sites": [["Pt", "1a", 0, 0, 0], ["Pt", "1a", 0.1417, 0.277, 0.428], ["Si", "1a", 0.1945, 0.7468, 0.8361], ["Si", "1a", 0.3239, 0.0518, 0.2341], ["Si", "1a", 0.4845, 0.312, 0.6563], ["Si", "1a", 0.7251, 0.6182, 0.102], ["Si", "1a", 0.8125, 0.2491, 0.1872], ["Si", "1a", 0.8188, 0.9044, 0.5021], ["As", "1a", 0.3373, 0.4081, 0.9124], ["As", "1a", 0.4394, 0.6853, 0.3144], ["As", "1a", 0.6402, 0.9866, 0.7515], ["As", "1a", 0.9402, 0.5613, 0.5942]], "relaxed_in": "r²SCAN", "starting_structure": "a calculated one from the Alexandria database"}, "ground_state": {"method": "r²SCAN", "program": "our DFT code", "energy_above_hull_meV_per_atom": 0, "magnetic_order": "none"}, "notes_on_the_results": {"notes": ["Charges from +1 to −1 were calculated, in a supercell of 48 atoms whose images lie 10.0 Å apart. There, at one mean-value k-point, away from Γ, VASP relaxed ten defect structures with PBEsol, and then, with r²SCAN, the best at each charge that the defect held. A relaxation stops, often at its first step in the second functional, once it is predicted to gain under 4 meV more in the first or 8 meV in the second, and that gain is counted. One that runs out of steps may have up to 50 meV left. The size correction (after Kumagai and Oba) uses a static permittivity of 19 to 22 by axis. Of three sites it is on the one that is lowest at a charge of −1, by 0.01 and 0.07 eV in PBEsol. Its other charges were started only there, and on another site its levels may differ. Of the four sites that As has, only three were calculated.", "Aligned by the mean electrostatic potential, HSE06's valence-band top lies 0.18 eV below r²SCAN's, and its conduction-band bottom 0.07 eV above r²SCAN's, whose gap is 0.51 eV with the supercell's settings. These values leave out spin–orbit coupling, which hardly changes the ground state's gap. Unless it is said below, a deep level stays put while those edges move, so its depth changes by that edge's shift.", "The level (0/−1) is shallow: no deeper state of its hole was found by a search that began in PBEsol, and a hydrogen-like model with a calculated band mass of 0.31 free-electron masses binds it by under 0.01 eV.", "At a charge of −1, it has 3 Si at 2.41 Å and 1 Pt at 2.53 Å, where As had 3 Si at 2.38 to 2.43 Å and 1 Pt at 2.58 Å.", "The remaining notes are on the crystal's structure and ground state.", "At its size, the gap in r²SCAN is typically 20 to 40% too narrow, by our tests, and can be under half the real one."]}, "run_times": {"this_property": ["Our DFT code, r²SCAN single point (12 atoms, 48 k-points): 9 s on 4 vCPUs (AMD EPYC).", "Our DFT code, HSE06 single point with band energies (12 atoms, 80 k-points, bands at 9 k-points): 7.0 min on 16 vCPUs (Intel Xeon).", "Our DFT code, r²SCAN single point with band energies (12 atoms, 90 k-points, bands at 4 k-points): 41 s on 4 vCPUs (Intel Xeon).", "Our DFT code, r²SCAN DFPT Γ-point phonons, permittivity and Born charges with their ground state (12 atoms, 120 k-points, further k-points of its own for the field's response): 4.0 min on 16 vCPUs (AMD EPYC).", "pydefect, finite-size charge corrections, 9 runs: 2 to 3 s each on 4 vCPUs (AMD EPYC), summing to 19 s.", "Its runs, timed or not, include those on the perfect crystal, and any on an element, but not those behind its hull of competing phases."]}}